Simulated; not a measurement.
{"formula": "YAlO3", "space_group": "P6_3/mmc", "property": "the band gap in LAK, TASK, mTASK or HLE17, semilocal stand-ins for a hybrid", "method": {"name": "a meta-GGA made for gaps, starting from the crystal as relaxed in r²SCAN", "program": "VASP 6.6.1", "settings": {"functional": "TASK"}, "run_in": "TASK", "in_general": "Each meta-GGA is self-consistent on the ground state's structure and magnetic order, without spin–orbit coupling. In our tests against measured gaps, mean errors for s–p semiconductors and wide-gap insulators were: TASK +0.1 and −0.5 eV, mTASK +0.4 and +0.5, LAK −0.2 and −2.4, HLE17 −0.3 and −1.7, and r²SCAN −0.6 and −2.5. All were low for oxides with empty d shells, and TASK averaged −0.7 in oxides and fluorides. VASP gives the levels, and our own scripts find the band edges. Any check in GPAW calls Libxc through a wrapper of our own for LAK and HLE17, and makes some of its PAW files afresh.", "caveats": ["This hexagonal YAlO₃ follows an early report. A later study finds that compound to hold carbonate."]}, "values": {"band_gap_in_TASK_in_eV": 5.85, "excess_of_the_least_direct_gap_over_the_band_gap_in_TASK_in_eV": 0.32}, "structure": {"cell": {"a": 3.456, "c": 11.365}, "sites": [["Y", "2a", 0, 0, 0], ["Al", "2c", "1/3", "2/3", 0.25], ["O", "2b", 0, 0, 0.25], ["O", "4f", "1/3", "2/3", 0.0916]], "relaxed_in": "r²SCAN", "starting_structure": "a calculated one from the Materials Project"}, "notes_on_the_results": {"notes": ["Band gap in TASK, by VASP, on the structure that r²SCAN gave: 5.85 eV, indirect, from K to Γ. The least direct gap is 6.17 eV, at Γ.", "Band gap in r²SCAN itself, by our DFT code in the ground state: 4.37 eV, indirect, from K to Γ."]}, "run_times": {"this_calculation": ["VASP, TASK ground state and band-edge search (10 atoms, 98 k-points): 2.2 min on 16 vCPUs (AMD EPYC)."]}}